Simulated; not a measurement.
{"formula": "Mg4Sb2O", "space_group": "I4/mmm", "property": "elastic stiffness", "method": {"name": "r²SCAN, from the stresses under strains of about 1% with the atoms relaxed, at 0 K", "program": "dft", "known_error": "In our tests of r²SCAN on semiconductors and insulators without moments, the bulk modulus was typically 6% from the measured one (167 crystals), and the shear modulus 4%, mostly too high (57)."}, "notes": ["The constants are the independent ones, in Voigt's notation, with x along a and y in the plane of a and b.", "The first three moduli are a polycrystal's, as Hill's means of Reuss's and Voigt's bounds, and they give the sound speeds and the Debye temperature. The hydrostatic bulk modulus is a single crystal's, in the limit of zero pressure. The minimum conductivity is Cahill's estimate of what vibrations alone would carry in the same solid fully disordered, at high temperature, and isn't the crystal's.", "An elastically stable crystal can still have unstable vibrations.", "The values leave out spin–orbit coupling."], "caution": "The crystal's structure or ground state is in some doubt; see the notes after the results.", "values": {"bulk_modulus_GPa": 68.6, "shear_modulus_GPa": 37.8, "young_modulus_GPa": 95.7, "poisson_ratio": 0.27, "elastically_stable": true, "elastic_constants_GPa": {"C11": 122, "C12": 27.3, "C13": 50.7, "C33": 119, "C44": 33.4, "C66": 47.5}, "density_g_per_cm3": 4.4, "hydrostatic_bulk_modulus_GPa": 68.4, "bulk_modulus_bounds_GPa": [68.4, 68.9], "shear_modulus_bounds_GPa": [37.1, 38.4], "universal_anisotropy_index": 0.19, "bulk_over_shear_modulus": 1.82, "young_moduli_along_x_y_z_GPa": [99.9, 99.9, 84.4], "linear_compressibilities_along_x_y_z_per_TPa": [5.42, 5.42, 3.79], "longitudinal_sound_speed_km_per_s": 5.2, "transverse_sound_speed_km_per_s": 2.93, "mean_sound_speed_km_per_s": 3.26, "debye_temperature_K": 362, "minimum_lattice_thermal_conductivity_W_per_m_K": 0.86}, "structure": {"cell": {"a": 4.317, "c": 14.433}, "sites": [["Mg", "4c", 0, 0.5, 0], ["Mg", "4e", 0, 0, 0.1559], ["Sb", "4e", 0, 0, 0.356], ["O", "2a", 0, 0, 0]], "relaxed_in": "r²SCAN", "starting_structure": "a calculated one from the Alexandria database"}, "ground_state": {"method": "r²SCAN", "program": "dft", "energy_above_hull_meV_per_atom": 102, "magnetic_order": "none"}, "notes_on_the_results": {"notes": ["The remaining notes are on the crystal's structure and ground state.", "Without spin–orbit coupling, a narrow gap in r²SCAN of a compound of Sb, Te, Hg or Tl can be too wide as well as too narrow."]}, "run_times": {"this_property": ["r²SCAN relaxation in a fixed cell for the elastic constants, 4 runs (7 atoms, 400 k-points): from 11 s (3 steps) to 15 s (4 steps) on 16 vCPUs (AMD EPYC), summing to 51 s.", "r²SCAN relaxation in a fixed cell for the elastic constants (7 atoms, 400 k-points, 1 step): 10 s on 4 vCPUs (AMD EPYC).", "Together these used 14 vCPU-minutes."]}}